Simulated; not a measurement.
{"formula": "Sr2Au6Zn3", "space_group": "R-3c", "property": "electric field gradients and quadrupole couplings", "method": {"name": "r²SCAN", "program": "dft", "known_error": "These runs use's own PAW data, which differ from the ground state's."}, "notes": ["The gradients are for atoms at rest. Vzz is the tensor's principal value of largest size. A coupling is the size of eQVzz/h, for the isotope's tabulated quadrupole moment Q (Stone, IAEA, INDC(NDS)-0833, 2021).", "Spin–orbit coupling is left out, which can move the gradients at and beside Au. In our tests it moved some heavy elements' by next to nothing, and Bi's in Bi₂Se₃ by over half."], "caution": "Some of these results are doubtful; see the notes after them.", "values": {"sites": {"Sr": {"Vzz_1e21_V_per_m2": 2.45, "asymmetry": 0.0, "isotope": "87Sr", "quadrupole_coupling_size_MHz": 18.1, "highest_NQR_line_MHz": 3.02}, "Au": {"Vzz_1e21_V_per_m2": 19.3, "asymmetry": 0.72, "Vzz_axis": "at 88° to its shortest bond (to Zn)", "isotope": "197Au", "quadrupole_coupling_size_MHz": 255, "highest_NQR_line_MHz": 138}, "Zn": {"Vzz_1e21_V_per_m2": -3.93, "asymmetry": 0.88, "isotope": "67Zn", "quadrupole_coupling_size_MHz": 11.6, "highest_NQR_line_MHz": 3.13}}}, "structure": {"cell": {"a": 8.449, "c": 21.863}, "sites": [["Sr", "12c", 0, 0, 0.092], ["Au", "36f", 0.0149, 0.3714, 0.3492], ["Zn", "18e", 0.188, 0, 0.25]], "relaxed_in": "r²SCAN", "starting_structure": "a calculated one from the Materials Project"}, "ground_state": {"method": "r²SCAN", "program": "dft", "energy_above_hull_meV_per_atom": 0, "magnetic_order": "none"}, "notes_on_the_results": {"notes": ["By Löwdin's projections in the DFT code, Au's d orbitals hold 9.75 electrons, and dxy + dx²−y² − (dxz + dyz)/2 − dz² is −0.01, with z along the axis of Vzz. These counts move charge from anions to cations, so they compare only between sites with like neighbours, and to about 0.03 electron. A positive imbalance makes Vzz more positive, but uneven p orbitals, which aren't counted, often outweigh it.", "The gradient at Au is less sure than the known error says. Those of linear gold(I) were 11 to 38% too small, and those of square-planar gold(III) up to 1.9 mm/s off, most of all where the measured one is near zero.", "At Sr and Zn, a coarser mesh of k-points may change the gradient by up to a quarter, or by 0.04 × 10²¹ V/m² where it is small.", "Where the asymmetry is near 1, Vzz's sign and axis say little."]}, "run_times": {"this_property": ["r²SCAN single point with electric field gradients (22 atoms, 432 k-points): 5.5 min on 4 vCPUs (Intel Xeon).", "r²SCAN single point with electric field gradients on a coarser k-mesh as a check (22 atoms, 6×6×6 k-mesh): 2.6 min on 4 vCPUs (Intel Xeon).", "r²SCAN single point (22 atoms, 6×6×6 k-mesh): 28 s on 16 vCPUs (AMD EPYC).", "Together these used 40 vCPU-minutes."]}}